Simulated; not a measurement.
{"formula": "C12H18O7", "space_group": "P-1", "property": "effective masses", "method": {"name": "r²SCAN+rVV10 without spin–orbit coupling or phonons, as the bare bands' conductivity masses, averaged over each edge's carriers at 300 K", "program": "The DFT code and BoltzTraP2 26.3.1"}, "notes": ["A carrier's mass is the harmonic mean over directions.", "The distance to the next band is the least at one k-point, among the states within 0.1 eV of the edge.", "A density-of-states mass gives the effective density of states at 300 K, and can lie under the conductivity mass where a band isn't parabolic.", "Values are capped at 50 mₑ. A heavier mass is only rough, and the interpolation's noise can make it far too light.", "Coordinates of k are in the reciprocal axes of the conventional cell.", "The remaining notes are on the crystal's structure and ground state.", "In a crystal of molecules, the gap in r²SCAN+rVV10 was typically 35 to 45% narrower than by G₀W₀ in our tests."], "structure": {"cell": {"a": 7.75, "b": 9.447, "c": 9.807, "alpha": 71.11, "beta": 73, "gamma": 88.83}, "sites": [["C", "2i", 0.0059, 0.1577, 0.2008], ["C", "2i", 0.0967, 0.7262, 0.8884], ["C", "2i", 0.1128, 0.3833, 0.6085], ["C", "2i", 0.1244, 0.9521, 0.6555], ["C", "2i", 0.113, 0.0697, 0.1037], ["C", "2i", 0.1377, 0.2366, 0.2473], ["C", "2i", 0.369, 0.3708, 0.6953], ["C", "2i", 0.3768, 0.1226, 0.88], ["C", "2i", 0.3754, 0.785, 0.3622], ["C", "2i", 0.4044, 0.2126, 0.3188], ["C", "2i", 0.4055, 0.6668, 0.1598], ["C", "2i", 0.4932, 0.2612, 0.7635], ["H", "2i", -0.0043, 0.3528, 0.0098], ["H", "2i", 0.0063, 0.3015, 0.6239], ["H", "2i", 0.0517, 0.037, 0.5941], ["H", "2i", 0.0608, 0.4602, 0.6702], ["H", "2i", 0.1712, 0.6634, 0.8172], ["H", "2i", 0.1913, 0.7836, 0.9201], ["H", "2i", 0.1743, 0.4449, 0.4886], ["H", "2i", 0.1972, 0.891, 0.5821], ["H", "2i", 0.2208, 1.0092, 0.6859], ["H", "2i", 0.2853, 0.8626, 0.315], ["H", "2i", 0.2971, 0.6864, 0.4515], ["H", "2i", 0.3438, 0.2332, 0.4251], ["H", "2i", 0.3169, 0.7458, 0.1123], ["H", "2i", 0.3244, 0.566, 0.2424], ["H", "2i", 0.4672, 0.3178, 0.2314], ["H", "2i", 0.4493, 0.8414, 0.4117], ["H", "2i", 0.5029, 0.1296, 0.3294], ["H", "2i", 0.5003, 0.3656, 0.93], ["O", "2i", 0.0883, 0.9388, 0.1253], ["O", "2i", 0.1232, 0.3594, 0.2605], ["O", "2i", 0.2452, 0.2963, 0.6682], ["O", "2i", 0.2437, 0.1675, 0.9829], ["O", "2i", 0.2686, 0.149, 0.2768], ["O", "2i", 0.3814, 0.505, 0.6676], ["O", "2i", 0.3978, -0.0046, 0.8857]], "relaxed_in": "r²SCAN+rVV10", "starting_structure": "a measured one from the Crystallography Open Database"}, "values": {"electron_mass_mₑ": 6.0, "electron_masses_by_direction_mₑ": {"at 5° from a": 2.9, "at 6° from b": 6.5, "normal to the ab plane": "over 50"}, "electron_density_of_states_mass_mₑ": 6.0, "effective_density_of_conduction_states_at_300_K_per_cm3": 3.7e+20, "conduction_bottom_at": "zone-boundary point k = (0, 0.5, 0.5)", "distance_to_the_next_conduction_band_eV": 0.24, "hole_mass_mₑ": 14, "hole_masses_by_direction_mₑ": {"at 6° from b": 8.8, "at 18° from a": 17, "at 19° from the normal to the ab plane": 29}, "hole_density_of_states_mass_mₑ": 8.3, "effective_density_of_valence_states_at_300_K_per_cm3": 6e+20, "valence_top_at": "zone-boundary point k = (0, 0.5, 0.5)", "distance_to_the_next_valence_band_eV": 0.0}, "ground_state": {"method": "r²SCAN+rVV10", "program": "dft", "energy_above_hull_meV_per_atom": 182, "magnetic_order": "none"}, "notes_on_the_results": {"notes": ["Electrons, whose edge lies at the zone-boundary point k = (0, 0.5, 0.5): 2.87 mₑ at 5° from a, 6.49 at 6° from b and 810 normal to the ab plane, with a harmonic mean of 5.95. Their density-of-states mass, with all bands and valleys, is 6.03 mₑ. At the edge's own wavevector, the next band lies 0.46 eV higher. Among the states within 0.1 eV of the edge, that vertical distance falls to about 0.24 eV.", "The remaining notes are on the crystal's structure and ground state.", "Its volume ends 8% smaller than in the measured structure from which it began. The calculation leaves out thermal and zero-point expansion."], "on_the_method": {"known_error": "We have no test on crystals of molecules or on bands as narrow as its electrons' and holes', whose masses depend strongly on the functional, and whose real carriers often hop as small polarons."}}, "run_times": {"this_property": ["r²SCAN+rVV10 single point with band energies, 4 runs (74 atoms, 18 k-points): from 21 s (bands at 50 k-points) to 60 s (bands at 320 k-points) on 16 vCPUs (AMD EPYC), summing to 3.0 min.", "BoltzTraP2, band interpolation and Boltzmann transport (74 atoms, 6 bands, 296 irreducible k-points): 3 s on 4 vCPUs (AMD EPYC).", "Together these used 48 vCPU-minutes."]}}